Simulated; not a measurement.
{"property": "hyperfine couplings of a paramagnetic defect, as ESR and ENDOR would see them", "host": "silicon", "formula": "Si", "defect": "In on a site of Si next to an interstitial Fe", "symbol": "In_Si–Fe_i", "charge": 1, "spin_S": "2", "method": "Every coupling is calculated by DFT, and not measured, in the plane-wave PAW program VASP 6.6.1 (a patched build), with the tensors as in Szász, Hornos, Marsman and Gali (Phys. Rev. B 88, 075202). Each is under its method's name: the screened hybrid HSE06; DD-PBE0, an unscreened hybrid with a share of 1/ε∞ = 0.089 of exact exchange (with ε∞ from HSE06 in our DFT code); the meta-GGA r²SCAN; or the GGA PBEsol. With less exact exchange a trapped carrier tends to spread further. The cell has 216 sites, on r²SCAN's lattice from our DFT code, with the Γ point alone, a cutoff of 400 eV and the PAW files Fe_pv, In and Si_GW. The starting structure and the spin came from an earlier search over sites, shapes and spins, in r²SCAN and HSE06 in our DFT code. HSE06 relaxed it at that spin, aiming at forces under 0.05 eV/Å. Each method was then made self-consistent at that one structure and spin, from HSE06's orbitals. To show the one k-point's error, which is probably smaller in the hybrids, PBEsol was also run on a 2×2×2 Monkhorst–Pack mesh. The contact term includes VASP's perturbative term for the core's polarisation at Fe, which VASP finds with a GGA's potential in every method. It leaves out the frozen core's polarisation at In and Si. No quadrupole coupling is given for In, as the field gradient there depends too much on the PAW file or on spin–orbit coupling. No zero-field splitting is given, since this method can't give one for spins on heavier atoms or on separate anions. The calculation is scalar-relativistic, with no spin–orbit coupling, and so has no g shift and no orbital term. It has no vibrations either. Nuclear spins, moments and abundances are from EasySpin's table, after Stone (IAEA INDC(NDS)-0658 and 0650).", "lab_check": "For transition-metal guests' own nuclei, the method missed its check against 28 measured couplings: HSE06's median error in a coupling's size was 39%, with 8 within 30%. DD-PBE0's was 39%, r²SCAN's 51% and PBEsol's 48%. Even the 16 d³ and d⁵ ions of V to Fe, which have little orbital moment, were all too small in size in HSE06, by 30 to 57%. The 5 d⁷ and d⁸ ions of Co, Ni and Cu, whose orbital term is left out, were all too large, by 15 to 216%. For nuclei other than transition-metal guests' own, the method passed its check against 73 measured couplings of 45 centres: HSE06's median error in a coupling's size was 7%, with 65 within 30%. DD-PBE0's was 7%, r²SCAN's 10% and PBEsol's 19%. HSE06's median error in 16 measured quadrupole couplings' sizes was 8%, and 58 of 71 centres had the point group of their source's model. Signs weren't checked, and many of the measured values were read from abstracts or from others' tables. Another 8 measured centres have no finished calculation.", "known_error": "In tests in HSE06 on a few centres, the largest coupling of the atom with the most spin changed by up to 7% in a cell twice as large (5 centres, in SiC, AlN, Si₃N₄ and HfO₂), by up to 3% with a higher cutoff and finer grids (9 centres), and by under 1% when relaxed further (10). In the first two of those tests, weaker couplings changed by up to 11% and 6%. All of those were at the Γ point. For five more centres in smaller cells of InGaZnO₄, In₂O₃ and ZnO, three of them at a mean-value point, the higher cutoff and finer grids changed none by over 4%. In narrower gaps the spin reaches further, and the errors are larger: for Se⁺ in Si, in PBEsol, 512 sites on a mesh changed the nearest Si's coupling by about 20%, and a weaker one by over a factor of two. Each PAW file was tested on a few small radicals or free ions, against all-electron X2C in PySCF in the same functional, with the coupling's operator by our own code. Each isotope below has VASP's error in a for the worst test with s-like spin, and for the worst with pure p or d spin, whose a comes from polarisation alone, where there was such a test. Those errors are percentages of the all-electron HSE06 value, and a positive one lies on the side away from zero. With p or d spin, much of r²SCAN's and PBEsol's difference from HSE06 in a is this error in the core's treatment, so b and the atoms' spins compare the functionals more fairly. The field gradients weren't tested in that way. Quadrupole couplings of B, Zn, Ga, Ge and In may be somewhat off. Searching 61 defects again, with three times the random moves, found a lower state at 7 of their 183 stable charges (4%).", "definitions": "Couplings are for H = S·A·I, with the state's whole spin S, and include the sign of the isotope's magnetic moment. The isotropic part a is the contact term. The axial part b is half of the dipolar principal value of largest size, so an axial tensor has a + 2b along its axis and a − b across it. At g = 2, 28.0 MHz splits a line by 1 mT. Vzz is the electric field gradient's principal value of largest size, and η is |Vxx − Vyy|/|Vzz|. In the methods other than HSE06, b and Vzz are from the principal values whose axes lie nearest to HSE06's. An atom's spin is the net spin, in electrons, of all the space that is nearer to it than to any other atom, so a vacancy's is shared among its neighbours. The parts by angular momentum are those within its PAW sphere, which misses much of a diffuse orbital and can take in some of a neighbour's. Places are in Å from the defect's middle. They and the axes are in the Cartesian frame of the primitive cell below. A small v is a vacancy.", "notes": ["Another state, with S = 1, was relaxed too, and in HSE06 lies 0.12 eV above this one.", "In PBEsol the spin on its main atom has another shape than in HSE06, so the electronic state there is probably another one.", "In PBEsol and PBEsol on the mesh a level is partly filled, or a filled one lies above an empty one, so there the state isn't a gapped ground state at this spin.", "Spin lies in the d shell of Fe. Except in high-spin d⁵ and octahedral d³, the missing orbital term can change its couplings by up to a factor of three, or even their sign."], "structure_in_HSE06": {"in_words": "One In lies on a 4-fold site of Si, with 4 Si at 2.50 to 2.65 Å and 1 Fe at 2.77 Å. One Fe lies between the sites, with 9 Si at 2.41 to 2.85 Å and 1 In at 2.77 Å. Those two atoms are 2.77 Å apart.", "atoms_as_element_x_y_z_spin": ["In -0.02 1.38 0.02 0.09", "Fe 0.02 -1.38 -0.02 3.11", "Si -1.53 -0.22 -1.46 0.14", "Si 1.46 -0.22 1.53 0.14", "Si 1.40 -2.91 -1.40 0.03", "Si 1.47 2.74 -1.47 0.01", "Si -1.51 2.74 1.51 0.01", "Si -1.42 -2.85 1.42 0.04", "Si -0.01 -1.51 -2.75 0.02", "Si 2.75 -1.51 0.01 0.02", "Si -0.01 -4.21 0.02 0.02", "Si -2.82 -1.51 0.02 0.00", "Si -0.02 -1.51 2.83 0.00"]}, "spin_on_all_atoms_by_element": {"HSE06": {"Fe": 3.11, "In": 0.09, "Si": 0.81}, "DD-PBE0": {"Fe": 2.74, "In": 0.09, "Si": 1.17}, "r²SCAN": {"Fe": 2.7, "In": 0.09, "Si": 1.22}, "PBEsol": {"Fe": 2.28, "In": 0.09, "Si": 1.62}, "PBEsol on the mesh": {"Fe": 2.42, "In": 0.09, "Si": 1.49}}, "isotopes": {"¹¹⁵In": {"I": "9/2", "γ/2π_MHz/T": 9.386, "Q_barn": 0.77, "natural_abundance_percent": 95.71, "tests_on_radicals": {"with s-like spin": {"all_electron_a_in_HSE06_MHz": 3007, "VASP's_error_percent": {"HSE06": -1, "r²SCAN": 1, "PBEsol": 4}}, "with pure p spin": {"all_electron_a_in_HSE06_MHz": -489, "VASP's_error_percent": {"HSE06": 8, "r²SCAN": 53, "PBEsol": 2}}, "VASP's_error_in_b_in_HSE06_percent": 2}}, "⁵⁷Fe": {"I": "1/2", "γ/2π_MHz/T": 1.379, "natural_abundance_percent": 2.119, "tests_on_radicals": {"with pure d spin": {"all_electron_a_in_HSE06_MHz": -40.0, "VASP's_error_percent": {"HSE06": -3, "r²SCAN": 23, "PBEsol": 2}}}}, "²⁹Si": {"I": "1/2", "γ/2π_MHz/T": -8.465, "natural_abundance_percent": 4.6832, "tests_on_radicals": {"with s-like spin": {"all_electron_a_in_HSE06_MHz": -416, "VASP's_error_percent": {"HSE06": 1, "r²SCAN": -5, "PBEsol": 2}}, "with pure p spin": {"all_electron_a_in_HSE06_MHz": -145, "VASP's_error_percent": {"HSE06": 3, "r²SCAN": -15, "PBEsol": 8}}, "VASP's_error_in_b_in_HSE06_percent": -1}}}, "about_the_shells": "No symmetry was imposed on the runs. The approximate point group has those of the crystal's operations that keep the nearby atoms within 0.07 Å (0.2 Å in a flexible network, if its bonds match), and the main spins and their couplings within 15%, in HSE06 or on a mesh if one was run. Spins and tensors are averaged over it, since the supercell and its k-point often have less symmetry than the defect. Where they split like nuclei by more than that, the group found is too low. A shell is the nuclei of one element that lie about as far from the defect's middle and whose principal values match within about 5% of the largest, by symmetry or by chance. Its values are their mean, and its place, neighbours and axis are those of one of them. Only the defect's own atoms, those with the most spin and the most strongly coupled are given, and none that lies nearly as close to the defect's image in the next cell. The values are for one frozen structure, whose spin can be gathered on fewer atoms than ESR finds. A real centre that hops or tunnels between like distortions shows their average, and one on another of the host's sites may differ.", "approximate_point_group": "Cs", "shells": [{"nucleus": "¹¹⁵In", "count": 1, "role": "the defect's own", "place_Å": "-0.02 1.38 0.02", "from_the_nearest_atom_with_the_most_spin_Å": 2.77, "neighbours": "4 Si at 2.50 to 2.65 Å and 1 Fe at 2.77 Å", "spin_on_each_atom": {"HSE06": 0.086, "DD-PBE0": 0.09, "r²SCAN": 0.085, "PBEsol": 0.095, "PBEsol on the mesh": 0.094}, "spin_in_its_sphere_in_HSE06": {"s": 0.001, "p": 0.091, "d": 0.008}, "isotropic_a_MHz": {"HSE06": -7.38, "DD-PBE0": -8.19, "PBEsol": -2.42, "PBEsol on the mesh": -4.94}, "axial_b_MHz": {"HSE06": 16.9, "DD-PBE0": 16.2, "r²SCAN": 15.3, "PBEsol": 14.8, "PBEsol on the mesh": 14.7}, "principal_values_in_HSE06_MHz": [-28.6, 26.5, -20.1], "axis_of_b_in_HSE06": "0.71 0.00 0.71"}, {"nucleus": "⁵⁷Fe", "count": 1, "role": "the defect's own and the one with the most spin in HSE06", "place_Å": "0.02 -1.38 -0.02", "neighbours": "9 Si at 2.41 to 2.85 Å and 1 In at 2.77 Å", "spin_on_each_atom": {"HSE06": 3.11, "DD-PBE0": 2.736, "r²SCAN": 2.697, "PBEsol": 2.281, "PBEsol on the mesh": 2.42}, "spin_in_its_sphere_in_HSE06": {"s": 0.019, "p": 0.016, "d": 3.05}, "isotropic_a_MHz": {"HSE06": -12.1, "DD-PBE0": -9.61, "r²SCAN": -6.93, "PBEsol": -7.35, "PBEsol on the mesh": -7.72}, "core's_part_of_a_in_HSE06_MHz": -25.5, "axial_b_MHz": {"HSE06": 3.08, "DD-PBE0": 1.75, "r²SCAN": 0.63, "PBEsol": 0.22, "PBEsol on the mesh": 0.7}, "principal_values_in_HSE06_MHz": [-16.8, -13.4, -5.9], "axis_of_b_in_HSE06": "-0.34 0.87 0.34"}, {"nucleus": "²⁹Si", "count": 2, "place_Å": "1.46 -0.22 1.53", "from_the_nearest_atom_with_the_most_spin_Å": 2.41, "neighbours": "3 Si at 2.34 to 2.38 Å, 1 Fe at 2.41 Å and 1 In at 2.65 Å", "spin_on_each_atom": {"HSE06": 0.136, "DD-PBE0": 0.153, "r²SCAN": 0.139, "PBEsol": 0.147, "PBEsol on the mesh": 0.145}, "spin_in_its_sphere_in_HSE06": {"s": 0.002, "p": 0.052}, "isotropic_a_MHz": {"HSE06": -3.11, "DD-PBE0": -1.58, "r²SCAN": -5.07, "PBEsol": -0.94, "PBEsol on the mesh": -1.46}, "axial_b_MHz": {"HSE06": -3.45, "DD-PBE0": -3.6, "r²SCAN": -3.38, "PBEsol": -3.1, "PBEsol on the mesh": -2.94}, "principal_values_in_HSE06_MHz": [-10.0, 1.63, -0.95], "axis_of_b_in_HSE06": "-0.63 0.65 -0.42"}, {"nucleus": "²⁹Si", "count": 1, "place_Å": "-0.01 -4.21 0.02", "from_the_nearest_atom_with_the_most_spin_Å": 2.83, "neighbours": "4 Si at 2.36 to 2.41 Å and 1 Fe at 2.83 Å", "spin_on_each_atom": {"HSE06": 0.016, "DD-PBE0": 0.015, "r²SCAN": -0.009, "PBEsol": 0.002, "PBEsol on the mesh": 0.012}, "spin_in_its_sphere_in_HSE06": {"s": 0.003, "p": 0.008, "d": 0.001}, "isotropic_a_MHz": {"HSE06": -5.72, "DD-PBE0": -4.98, "r²SCAN": -3.27, "PBEsol": -3.19, "PBEsol on the mesh": -4.24}, "axial_b_MHz": {"HSE06": 0.59, "DD-PBE0": 0.48, "r²SCAN": 0.02, "PBEsol": 0.12, "PBEsol on the mesh": 0.35}, "principal_values_in_HSE06_MHz": [-6.54, -6.08, -4.54], "axis_of_b_in_HSE06": "0.71 0.00 0.71"}, {"nucleus": "²⁹Si", "count": 2, "place_Å": "-0.01 -1.51 -2.75", "from_the_nearest_atom_with_the_most_spin_Å": 2.74, "neighbours": "4 Si at 2.35 to 2.40 Å and 1 Fe at 2.74 Å", "spin_on_each_atom": {"HSE06": 0.024, "DD-PBE0": 0.036, "r²SCAN": 0.024, "PBEsol": 0.028, "PBEsol on the mesh": 0.03}, "spin_in_its_sphere_in_HSE06": {"s": 0.002, "p": 0.009, "d": 0.002}, "isotropic_a_MHz": {"HSE06": -4.75, "DD-PBE0": -4.32, "r²SCAN": -4.77, "PBEsol": -3.45, "PBEsol on the mesh": -4.34}, "axial_b_MHz": {"HSE06": -0.81, "DD-PBE0": -1.13, "r²SCAN": -1.03, "PBEsol": -0.75, "PBEsol on the mesh": -0.65}, "principal_values_in_HSE06_MHz": [-6.37, -4.49, -3.38], "axis_of_b_in_HSE06": "0.72 -0.65 0.24"}, {"nucleus": "²⁹Si", "count": 2, "place_Å": "-2.82 -1.51 0.02", "from_the_nearest_atom_with_the_most_spin_Å": 2.84, "neighbours": "4 Si at 2.34 to 2.40 Å and 1 Fe at 2.84 Å", "spin_on_each_atom": {"HSE06": -0.004, "DD-PBE0": 0.001, "r²SCAN": -0.003, "PBEsol": 0.013, "PBEsol on the mesh": 0.016}, "spin_in_its_sphere_in_HSE06": {"s": 0.002, "p": -0.005, "d": 0.003}, "isotropic_a_MHz": {"HSE06": -4.03, "DD-PBE0": -4.23, "r²SCAN": -4.3, "PBEsol": -4.53, "PBEsol on the mesh": -5.3}, "axial_b_MHz": {"HSE06": -0.64, "DD-PBE0": -0.61, "r²SCAN": -0.42, "PBEsol": -0.5, "PBEsol on the mesh": -0.57}, "principal_values_in_HSE06_MHz": [-5.32, -3.91, -2.86]}, {"nucleus": "²⁹Si", "count": 1, "place_Å": "2.77 -4.25 -2.76", "from_the_nearest_atom_with_the_most_spin_Å": 4.83, "neighbours": "4 Si at 2.34 to 2.35 Å", "spin_on_each_atom": {"HSE06": 0.022, "DD-PBE0": 0.031, "r²SCAN": 0.025, "PBEsol": 0.02, "PBEsol on the mesh": 0.023}, "spin_in_its_sphere_in_HSE06": {"s": 0.002, "p": 0.01, "d": 0.001}, "isotropic_a_MHz": {"HSE06": -3.22, "DD-PBE0": -1.54, "r²SCAN": -0.58, "PBEsol": 1.16, "PBEsol on the mesh": 0.06}, "axial_b_MHz": {"HSE06": -0.95, "DD-PBE0": -1.35, "r²SCAN": -1.12, "PBEsol": -0.84, "PBEsol on the mesh": -0.91}, "principal_values_in_HSE06_MHz": [-5.12, -2.27, -2.27], "axis_of_b_in_HSE06": "-0.58 0.58 0.58"}, {"nucleus": "²⁹Si", "count": 2, "place_Å": "-4.11 -0.10 -4.07", "from_the_nearest_atom_with_the_most_spin_Å": 5.93, "neighbours": "4 Si at 2.36 Å", "spin_on_each_atom": {"HSE06": 0.02, "DD-PBE0": 0.022, "r²SCAN": 0.022, "PBEsol": 0.025, "PBEsol on the mesh": 0.023}, "spin_in_its_sphere_in_HSE06": {"s": 0.002, "p": 0.007, "d": 0.001}, "isotropic_a_MHz": {"HSE06": -3.27, "DD-PBE0": -3.4, "r²SCAN": -4.19, "PBEsol": -4.02, "PBEsol on the mesh": -4.5}, "axial_b_MHz": {"HSE06": -0.69, "DD-PBE0": -0.73, "r²SCAN": -0.64, "PBEsol": -0.69, "PBEsol on the mesh": -0.61}, "principal_values_in_HSE06_MHz": [-4.64, -2.61, -2.56], "axis_of_b_in_HSE06": "0.64 0.42 0.64"}], "agreement_between_methods": {"about": "Each is against HSE06. The overlap is 1 − Σ|s − s′|/Σ(|s| + |s′|) over all atoms, and is 1 where their spins are the same. The counts and the mean are over the shells above that have a principal value of 5 MHz or more in HSE06, and the mean is of the changes' sizes, in the principal value whose axis lies nearest to that of HSE06's largest.", "DD-PBE0": {"overlap_of_the_atoms'_spins": 0.91, "shells_with_the_same_sign_of_a": "7 of 7", "same_strongest_shell": true, "mean_change_in_the_largest_principal_value_percent": 13}, "r²SCAN": {"overlap_of_the_atoms'_spins": 0.89, "shells_with_the_same_sign_of_a": "7 of 7", "same_strongest_shell": true, "mean_change_in_the_largest_principal_value_percent": 26}, "PBEsol": {"overlap_of_the_atoms'_spins": 0.79, "shells_with_the_same_sign_of_a": "6 of 7", "same_strongest_shell": true, "mean_change_in_the_largest_principal_value_percent": 41}}, "host_crystal": {"space_group": "Fd-3m", "primitive_cell_Å": ["0.0000 2.7221 -2.7221", "-2.7221 -2.7221 0.0000", "0.0000 2.7221 2.7221"], "supercell_matrix": [[-3, -6, -3], [-3, 0, 3], [-3, 0, -3]], "nearest_image_Å": 16.3}, "run_times": ["a rough start in PBEsol or PBEsol+U, an HSE06 relaxation, and the couplings in HSE06 and then in the three other methods, and in PBEsol on a mesh, in VASP (217 atoms): 18,369 s on 32 vCPUs (AMD EPYC).", "a rough start in PBEsol or PBEsol+U and an HSE06 relaxation of the other state, in VASP (217 atoms): 3,631 s on 32 vCPUs (Intel Xeon)."]}